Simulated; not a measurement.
{"reaction": "Ti(NMe2)4 → TiH(NMe2)3 + MeN=CH2", "what": "β-Hydride elimination from NMe2 in tetrakis(dimethylamido)titanium (TDMAT), in the gas", "ligands": {"NMe2": "dimethylamido"}, "about": "Each species is calculated as one uncharged molecule in vacuum, in its lowest form found, whatever its form in a real solid, liquid or vapour. Molecules are chosen to fill series, and some have never been made.", "series": ["β-Hydride elimination from NMe2 in M(NMe2)4, in the gas", "β-Hydride elimination from X in Ti(NMe2)3X, in the gas", "β-Hydride elimination from X in TiX4, in the gas", "β-Hydride elimination from NMe2 in Ti(NMe2)3Z, in the gas", "β-Hydride elimination from NMe2 in Ti(NMe2)Z3, in the gas"], "method": {"program": "The DFT code, in Gaussian basis sets, with all electrons and scalar relativity (X2C).", "structures": "Shapes, conformers and spins were searched with the learned potential OrbMol-v2. The lowest few of each spin were then relaxed in PBE0-D3(BJ), which also gave the harmonic vibrations. That used x2c-TZVPPall on C and H, and the energies' basis on other atoms.", "energies": "Single points on those structures, each with a search for lower electronic states, in x2c-TZVPPall (quadruple zeta from K on) with added diffuse functions, and with no counterpoise correction. Open shells are unrestricted, and so is a singlet where that lowers it. Each species has the spin that is lowest in ωB97M-V, which is the main method. ωB97M(2) is a double hybrid.", "CCSD(T)": "On restricted Hartree–Fock orbitals, in x2c-TZVPPall, plus MP2's change on going to x2c-QZVPPall with added diffuse functions. Hf to Hg instead have cc-pwCVTZ-PP and cc-pwCVQZ-PP, with core potentials. The valence is correlated, with any shells just under it, and the rest is frozen. It isn't extrapolated to a complete basis.", "thermal_terms": "An ideal gas at 1 bar, of rigid rotors with PBE0-D3(BJ)'s unscaled harmonic vibrations. The entropy of modes under about 100 cm⁻¹ is damped by Grimme's formula. Only one conformer counts, so entropies and free energies of floppy molecules are rough. All the methods share these terms, and the spin–orbit shift.", "charges_and_bond_orders": "Intrinsic charges and spin populations come from the DFT code's own form of intrinsic atomic orbitals, and bond orders are Wiberg–Mayer indices in similar orbitals.", "spin_orbit_coupling": "Only degenerate radicals' first-order lowering is counted, from their PBE0 orbitals, or for a free atom from the DFT code's built-in PBE atom."}, "check_against_measurements": "This kind of step is unchecked, as the check had no such case. On 16 measured enthalpies of reductive elimination (of H2, CH4, SiH4 or a halogen, mostly from groups 13 and 14), ωB97M-V is off by a mean of 11 kJ/mol (3.7%), and passes the marks that were set beforehand.", "check_of_the_search": "Of 139 random reactions that were searched again, with 2.5 times the effort and other random starts, 0 of 263 species and 2 of 32 saddles came out over 4 kJ/mol lower. The largest fall in a barrier was 41 kJ/mol (13%). The reaction enthalpies moved by a mean of 0.1 kJ/mol (0.04%). That leaves out 1 whose repeat hadn't ended.", "products_less_reactants": {"enthalpy_at_298_K_kJ_per_mol": {"ωB97M-V": 184.2, "PBE0-D3(BJ)": 201.2, "r²SCAN-D4": 197.5, "ωB97M(2)": 191.0, "CCSD(T)": 191.4}, "agreement": "The 5 values agree on its sign. They span 17 kJ/mol, or 9% of ωB97M-V's.", "its_parts_kJ_per_mol": {"ωB97M-V electronic energy": 201.6, "spin–orbit shift": 0.0, "PBE0-D3(BJ) zero-point energy": -16.7, "heating to 298 K": -0.7}, "PBE0-D3(BJ)_entropy_at_298_K_J_per_mol_K": 166, "ωB97M-V_Gibbs_energy_at_1_bar_kJ_per_mol": {"298 K": 135, "500 K": 98, "700 K": 62}, "D3(BJ)_dispersion's_part_of_PBE0's_value_kJ_per_mol": 20.5}, "barrier": {"path": "One step, in the reactant's spin, in which a hydrogen moves from the ligand's β carbon to the centre, through a four-membered ring. No other mechanism was searched, and one may be faster.", "search": "It's the lowest found in 40 tries with the learned potential OrbMol-v2, refined in PBE0-D3(BJ). It was followed downhill to both sides in PBE0-D3(BJ) too. ", "check_against_measurements": "This reaction counts as unchecked, as the check had too few cases like it. A check on 9 measured activation energies (of β-hydride elimination from alkyls of B, Al and Ga, and of the decay of SiH4, Si2H6 and GeH4) missed its marks, as only 5 gave a saddle in PBE0. With ωB97M-V added for such saddles, 9 of the same cases give one, and ωB97M-V is off by a mean of 10 kJ/mol (6.3%), and most on Si2H6, whose saddle lies under its products. Its changes between like molecules are 83% off, and too few are clear for a verdict.", "from_the_separate_reactants_to_the_saddle_without_tunnelling": {"enthalpy_at_298_K_kJ_per_mol": {"ωB97M-V": 196.7, "PBE0-D3(BJ)": 205.6, "r²SCAN-D4": 198.1, "ωB97M(2)": 197.1, "CCSD(T)": 194.8}, "agreement": "The 5 values agree on its sign. They span 11 kJ/mol, or 5% of ωB97M-V's.", "its_parts_kJ_per_mol": {"ωB97M-V electronic energy": 210.4, "spin–orbit shift": 0.0, "PBE0-D3(BJ) zero-point energy": -10.7, "heating to 298 K": -3.0}, "PBE0-D3(BJ)_entropy_at_298_K_J_per_mol_K": -11, "ωB97M-V_Gibbs_energy_at_1_bar_kJ_per_mol": {"298 K": 200, "500 K": 201, "700 K": 201}, "D3(BJ)_dispersion's_part_of_PBE0's_value_kJ_per_mol": -3.4}, "saddle_in_PBE0-D3(BJ)": {"imaginary_wavenumber_cm⁻¹": 84, "breaking": [{"bond": "C–H", "length_Å": 2.11, "order": 0.12}, {"bond": "Ti–N", "length_Å": 2.597, "order": 0.15}], "forming": [{"bond": "Ti–H", "length_Å": 1.776, "order": 0.62}], "moving_hydrogen's_intrinsic_charge_e": -0.35, "centre's_intrinsic_charge_e": 1.25, "atoms_Å": "Ti 0.000 0.000 0.000; C -1.001 -1.165 -2.595; N -1.008 -0.131 -1.597; C -2.003 0.874 -1.880; H -1.970 -1.685 -2.650; H -0.806 -0.747 -3.594; H -0.226 -1.900 -2.383; H -1.840 1.332 -2.866; H -1.980 1.669 -1.132; H -3.016 0.448 -1.878; C -0.049 -2.776 0.259; N 0.857 -1.682 0.029; C 2.228 -2.070 -0.114; H 0.184 -3.327 1.180; H -1.079 -2.408 0.354; H -0.035 -3.497 -0.571; H 2.855 -1.192 -0.276; H 2.368 -2.751 -0.966; H 2.602 -2.594 0.779; C 1.133 2.226 -1.637; N 1.111 1.517 -0.378; C 2.101 2.083 0.511; H 0.430 1.794 -2.345; H 2.135 2.192 -2.089; H 0.883 3.289 -1.502; H 2.147 1.533 1.449; H 3.098 2.061 0.048; H 1.880 3.138 0.732; C 0.751 -1.145 3.206; N 0.738 0.108 2.487; C -0.320 0.818 2.565; H 1.255 -1.905 2.613; H 1.325 -1.016 4.128; H -0.253 -1.502 3.469; H -1.502 0.247 0.914; H -1.193 0.540 3.162; H -0.322 1.812 2.125"}}, "rates": {"method": "Transition-state theory for this one path, with no tunnelling or recrossing. It's capped where the step or its reverse would outrun the collisions of hard spheres 5 Å across. It's the forward rate alone, in the high-pressure limit, so a small molecule at a reactor's pressure can be far slower, and a surface far faster. The rates aren't checked against measurements, and an error of 10 kJ/mol changes one 8-fold at 300 °C. The methods share their entropies, whose error can be tenfold too, and isn't in the spread.", "200 °C": {"log10_of_the_rate_per_s": {"ωB97M-V": -9.1, "PBE0-D3(BJ)": -10.1, "r²SCAN-D4": -9.3, "ωB97M(2)": -9.2, "CCSD(T)": -8.9}, "spread_across_methods_in_powers_of_ten": 1.2, "in_ωB97M-V": {"set_by": "the saddle", "ΔH_kJ_per_mol": 196, "log10_of_the_prefactor_of_exp(−ΔH/RT)_per_s": 12.5}}, "300 °C": {"log10_of_the_rate_per_s": {"ωB97M-V": -5.2, "PBE0-D3(BJ)": -6.0, "r²SCAN-D4": -5.3, "ωB97M(2)": -5.3, "CCSD(T)": -5.0}, "spread_across_methods_in_powers_of_ten": 1.0, "in_ωB97M-V": {"set_by": "the saddle", "ΔH_kJ_per_mol": 196, "log10_of_the_prefactor_of_exp(−ΔH/RT)_per_s": 12.6}}, "400 °C": {"log10_of_the_rate_per_s": {"ωB97M-V": -2.4, "PBE0-D3(BJ)": -3.1, "r²SCAN-D4": -2.6, "ωB97M(2)": -2.5, "CCSD(T)": -2.3}, "spread_across_methods_in_powers_of_ten": 0.8, "in_ωB97M-V": {"set_by": "the saddle", "ΔH_kJ_per_mol": 196, "log10_of_the_prefactor_of_exp(−ΔH/RT)_per_s": 12.8}}}, "species": [{"species": "Ti(NMe2)4", "name": "tetrakis(dimethylamido)titanium (TDMAT)", "formula": "C8H24N4Ti", "spin": "singlet", "starts_relaxed": {"by the learned potential": 32, "by DFT, until clearly higher": 1}, "in_PBE0-D3(BJ)": {"bonds_to_the_centre": [{"ligand": "NMe2", "count": 4, "distances_Å": {"Ti–N": 1.903}, "bond_order": 0.95, "relaxed_force_constant_N_per_m": 297, "ligand's_intrinsic_charge_e": -0.33}], "angles_degrees": {"N–Ti–N": [109, 110]}, "centre's_charge_e": {"intrinsic": 1.33, "Bader": 2.12}, "dipole_moment_D": 0.01, "highest_filled_level_eV": -5.78, "orbital_gap_eV": 5.34, "zero_point_energy_kJ_per_mol": 855.4, "entropy_at_298_K_J_per_mol_K": 607, "strongest_harmonic_infrared_bands_[cm⁻¹,km/mol]": [[601, 274], [993, 619], [1292, 217], [2964, 1028], [2997, 401]], "atoms_Å": "Ti 0.000 0.000 0.000; C -1.361 -0.550 -2.479; N -1.520 -0.034 -1.143; C -2.874 0.354 -0.856; H -2.006 -1.423 -2.659; H -1.615 0.203 -3.240; H -0.328 -0.861 -2.655; H -3.223 1.143 -1.538; H -2.958 0.728 0.165; H -3.569 -0.493 -0.962; C 0.162 -2.879 -0.083; N 0.926 -1.658 -0.118; C 2.335 -1.890 -0.283; H 0.453 -3.517 0.764; H -0.906 -2.666 0.014; H 0.300 -3.472 -0.999; H 2.879 -0.946 -0.318; H 2.549 -2.435 -1.215; H 2.746 -2.490 0.542; C 1.137 2.187 -1.745; N 1.159 1.412 -0.535; C 2.191 1.835 0.377; H 0.338 1.847 -2.404; H 2.087 2.108 -2.294; H 0.972 3.255 -1.540; H 2.161 1.245 1.298; H 3.194 1.717 -0.060; H 2.080 2.893 0.657; C -0.596 -0.659 2.886; N -0.565 0.277 1.796; C -0.994 1.596 2.184; H -0.255 -1.642 2.559; H 0.053 -0.338 3.715; H -1.610 -0.770 3.296; H -0.932 2.290 1.341; H -2.036 1.597 2.539; H -0.374 2.004 2.996"}}, {"species": "TiH(NMe2)3", "name": "tris(dimethylamido)hydridotitanium", "formula": "C6H19N3Ti", "spin": "singlet", "starts_relaxed": {"by the learned potential": 32, "by DFT, until clearly higher": 1}, "in_PBE0-D3(BJ)": {"bonds_to_the_centre": [{"ligand": "H", "count": 1, "distances_Å": {"Ti–H": 1.736}, "bond_order": 0.77, "relaxed_force_constant_N_per_m": 151, "ligand's_intrinsic_charge_e": -0.39}, {"ligand": "NMe2", "count": 3, "distances_Å": {"Ti–N": 1.88}, "bond_order": 1.03, "relaxed_force_constant_N_per_m": 323, "ligand's_intrinsic_charge_e": -0.28}], "angles_degrees": {"H–Ti–N": [107], "N–Ti–N": [112]}, "centre's_charge_e": {"intrinsic": 1.22, "Bader": 2.03}, "dipole_moment_D": 1.99, "highest_filled_level_eV": -6.28, "orbital_gap_eV": 5.75, "zero_point_energy_kJ_per_mol": 659.5, "entropy_at_298_K_J_per_mol_K": 513, "strongest_harmonic_infrared_bands_[cm⁻¹,km/mol]": [[640, 269], [985, 409], [1647, 376], [2977, 563], [3018, 201]], "atoms_Å": "Ti 0.000 0.000 0.000; H -0.969 1.381 0.409; C 2.142 0.970 1.492; N 1.290 -0.187 1.354; C 1.583 -1.230 2.295; H 3.198 0.719 1.324; H 1.864 1.745 0.768; H 2.057 1.420 2.490; H 0.915 -2.079 2.145; H 1.470 -0.883 3.332; H 2.615 -1.591 2.184; C 2.153 0.474 -2.105; N 0.792 0.356 -1.667; C -0.174 0.581 -2.716; H 2.838 0.292 -1.276; H 2.363 1.473 -2.511; H 2.384 -0.253 -2.896; H -1.195 0.501 -2.327; H -0.074 1.583 -3.151; H -0.069 -0.152 -3.529; C -1.833 -1.741 1.169; N -1.149 -1.486 -0.077; C -1.508 -2.400 -1.125; H -1.544 -1.004 1.927; H -2.922 -1.672 1.055; H -1.597 -2.738 1.566; H -0.964 -2.164 -2.040; H -1.269 -3.437 -0.850; H -2.584 -2.361 -1.345"}}, {"species": "MeN=CH2", "name": "N-methylmethanimine", "formula": "C2H5N", "smiles": "C=NC", "spin": "singlet"}], "run_times": ["search over shapes, conformers and spins, with the learned potential OrbMol-v2, 3 runs (8 to 37 atoms): 23 to 394 s each on 4 vCPUs (AMD EPYC).", "PBE0-D3(BJ) relaxations and vibrations, in the DFT code, 2 runs (29 to 37 atoms): 170 to 271 s each on 16 vCPUs (AMD EPYC).", "single points in four functionals, with PBE0's charges and bond orders, in the DFT code, 3 runs (29 to 37 atoms): 100 to 185 s each on 16 vCPUs (AMD EPYC).", "PBE0-D3(BJ) relaxations and vibrations, in the DFT code (8 atoms): 34 s on 4 vCPUs (AMD EPYC).", "single points in four functionals, with PBE0's charges and bond orders, in the DFT code (8 atoms): 23 s on 4 vCPUs (AMD EPYC).", "CCSD(T) in a triple-zeta basis, and MP2 in a quadruple-zeta one, in the DFT code, 2 runs (37 atoms): 105 to 117 s each on one H100.", "CCSD(T) in a triple-zeta basis, and MP2 in a quadruple-zeta one, in the DFT code (29 atoms): 39 s on one H200.", "CCSD(T) in a triple-zeta basis, and MP2 in a quadruple-zeta one, in the DFT code (8 atoms): 6 s on 8 vCPUs (AMD EPYC).", "search for the saddle point, with the learned potential OrbMol-v2 (37 atoms): 1,664 s on 4 vCPUs (AMD EPYC).", "PBE0-D3(BJ) saddle search and vibrations, in the DFT code (37 atoms): 757 s on 16 vCPUs (AMD EPYC)."]}